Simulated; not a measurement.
{"formula": "Ba2Ag2Au4Al", "space_group": "I4/mmm", "property": "electric field gradients and quadrupole couplings", "method": {"name": "r²SCAN", "program": "dft", "known_error": "These runs use's own PAW data, which differ from the ground state's."}, "notes": ["The gradients are for atoms at rest. Vzz is the tensor's principal value of largest size. A coupling is the size of eQVzz/h, for the isotope's tabulated quadrupole moment Q (Stone, IAEA, INDC(NDS)-0833, 2021).", "Spin–orbit coupling is left out, which can move the gradients at and beside Au. In our tests it moved some heavy elements' by next to nothing, and Bi's in Bi₂Se₃ by over half."], "caution": "Some of these results are doubtful; see the notes after them.", "values": {"sites": {"Ba": {"Vzz_1e21_V_per_m2": 0.35, "asymmetry": 0.0, "isotope": "137Ba", "quadrupole_coupling_size_MHz": 1.99, "highest_NQR_line_MHz": 0.996}, "Ag": {"Vzz_1e21_V_per_m2": -4.87, "asymmetry": 0.0}, "Au": {"Vzz_1e21_V_per_m2": -24.9, "asymmetry": 0.21, "Vzz_axis": "at right angles to c (towards a neighbouring Al)", "isotope": "197Au", "quadrupole_coupling_size_MHz": 329, "highest_NQR_line_MHz": 166}, "Al": {"Vzz_1e21_V_per_m2": 0.77, "asymmetry": 0.0, "isotope": "27Al", "quadrupole_coupling_size_MHz": 2.72, "highest_NQR_line_MHz": 0.816}}}, "structure": {"cell": {"a": 7.02, "c": 8.886}, "sites": [["Ba", "4d", 0, 0.5, 0.25], ["Ag", "4e", 0, 0, 0.3134], ["Au", "8h", 0.262, 0.262, 0], ["Al", "2a", 0, 0, 0]], "relaxed_in": "r²SCAN", "starting_structure": "a calculated one from the Alexandria database"}, "ground_state": {"method": "r²SCAN", "program": "dft", "energy_above_hull_meV_per_atom": 112, "magnetic_order": "none"}, "notes_on_the_results": {"notes": ["By Löwdin's projections in the DFT code, Au's d orbitals hold 9.73 electrons, and dxy + dx²−y² − (dxz + dyz)/2 − dz² is +0.03, with z along the axis of Vzz. These counts move charge from anions to cations, so they compare only between sites with like neighbours, and to about 0.03 electron. A positive imbalance makes Vzz more positive, but uneven p orbitals, which aren't counted, often outweigh it.", "The gradient at Au is less sure than the known error says. Those of linear gold(I) were 11 to 38% too small, and those of square-planar gold(III) up to 1.9 mm/s off, most of all where the measured one is near zero.", "At Ba, Ag and Al, a coarser mesh of k-points may change the gradient by up to a quarter, or by 0.04 × 10²¹ V/m² where it is small."]}, "run_times": {"this_property": ["r²SCAN single point with electric field gradients (9 atoms, 2,000 k-points): 66 s on 4 vCPUs (Intel Xeon).", "r²SCAN single point with electric field gradients on a coarser k-mesh as a check (9 atoms, 10×10×10 k-mesh): 88 s on 4 vCPUs (Intel Xeon).", "r²SCAN single point (9 atoms, 432 k-points): 49 s on 4 vCPUs (Intel Xeon).", "Together these used 14 vCPU-minutes."]}}